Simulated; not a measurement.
{"material": "amorphous Ge₃₄As₃₀Te₂₂Se₁₄", "nominal_atomic_percent": {"As": 30.0, "Ge": 34.0, "Se": 14.0, "Te": 22.0}, "how_its_cells_were_made": "A learned potential (a NEP) cooled 6 melts of about 100 atoms (starting temperature 1200 K) at 0.7 K/ps, under 0.3 GPa, and another, PET-MAD, annealed them. VASP, in r²SCAN+rVV10 without spin, then relaxed each glass's atoms and volume at 0 K. The melts were cooled under a load, which was chosen to bring six trial glasses near their measured densities. So fast a quench leaves more disorder than a real glass has, and the composition may really crystallise or unmix.", "cell": "Number 6 of 6. One cell's values scatter about the glass's.", "atoms_in_the_cell": {"As": 30, "Ge": 34, "Se": 14, "Te": 22}, "structure": {"method": "A learned potential's quench, last relaxed in r²SCAN+rVV10 by our DFT code.", "cubic_cell_side_angstrom": 14.131, "positions_angstrom": {"As": [[5.94, 0.4, 0.95], [5.16, 8.17, 9.59], [2.46, 8.56, 8.41], [5.6, 7.13, 11.73], [3.43, 4.61, 8.06], [3.98, 3.57, 13.63], [1.28, 6.17, 5.83], [10.11, 5.7, 1.55], [8.27, 13.95, 0.61], [0.75, 8.53, 6.39], [10.33, 9.77, 0.57], [8.21, 10.91, 11.27], [0.73, 11.96, 7.87], [0.95, 13.02, 10.11], [0.37, 9.27, 0.15], [1.98, 2.31, 0.2], [12.4, 8.7, 1.32], [12.17, 6.47, 0.42], [0.1, 7.77, 12.29], [1.85, 6.24, 13.13], [8.71, 6.49, 9.2], [13.62, 5.16, 2.11], [3.87, 11.22, 5.57], [3.57, 4.6, 2.78], [2.1, 5.46, 10.86], [13.92, 10.95, 10.72], [3.71, 6.32, 6.29], [3.48, 3.41, 11.22], [6.64, 7.04, 7.97], [2.94, 2.92, 6.36]], "Ge": [[12.91, 0.75, 2.72], [7.56, 1.86, 10.19], [12.91, 8.86, 3.88], [12.28, 3.44, 7.29], [13.94, 11.36, 13.12], [9.06, 13.1, 10.3], [12.95, 0.35, 10.42], [0.58, 4.33, 0.01], [9.2, 7.98, 1.85], [5.12, 12.54, 13.8], [1.63, 6.03, 3.35], [0.02, 4.11, 10.43], [6.49, 10.3, 9.61], [9.11, 1.0, 4.41], [5.72, 1.88, 13.16], [2.33, 2.48, 2.63], [1.98, 9.89, 4.66], [8.88, 8.47, 4.25], [5.55, 4.77, 11.05], [9.98, 0.56, 7.52], [10.79, 11.61, 2.27], [13.01, 8.02, 9.23], [1.57, 9.27, 10.82], [5.57, 7.16, 3.56], [8.37, 12.25, 2.4], [8.9, 1.71, 2.07], [3.05, 13.56, 5.56], [13.77, 0.5, 0.16], [3.3, 12.47, 11.91], [6.6, 10.46, 2.25], [3.01, 10.9, 7.83], [4.54, 4.27, 5.01], [9.78, 8.65, 8.74], [6.13, 2.36, 4.4]], "Se": [[10.47, 2.61, 8.7], [7.71, 13.97, 8.51], [9.29, 0.85, 11.68], [8.19, 10.24, 7.87], [8.14, 2.62, 5.86], [7.17, 11.21, 13.35], [4.45, 11.17, 1.65], [5.5, 0.7, 11.12], [11.59, 8.49, 7.26], [0.78, 13.77, 6.3], [3.34, 9.99, 12.26], [1.5, 12.84, 13.95], [4.82, 11.96, 9.08], [6.59, 9.38, 4.53]], "Te": [[11.86, 12.89, 13.39], [11.52, 0.32, 5.06], [3.22, 0.07, 3.05], [8.25, 7.3, 11.68], [11.27, 2.41, 1.31], [7.44, 13.12, 4.68], [10.71, 10.34, 4.65], [0.32, 2.14, 8.7], [7.41, 3.84, 12.63], [11.09, 8.89, 10.97], [0.18, 2.66, 4.02], [12.89, 3.3, 12.56], [3.03, 8.26, 2.74], [6.67, 8.0, 1.09], [4.44, 0.94, 7.18], [6.1, 4.48, 8.4], [8.75, 6.14, 5.39], [12.19, 5.42, 9.35], [7.18, 3.66, 2.22], [11.35, 12.72, 8.98], [11.09, 5.5, 4.03], [0.12, 11.16, 3.38]]}}, "density": {"method": "The volume that VASP's r²SCAN+rVV10 gave after the learned potential's quench.", "known_error": "It was about 4% under the measured density in 32 chalcogenide glasses and films.", "g_per_cm3": 5.08}, "thermal_conductivity": {"method": "Calculated by the harmonic theory of Allen and Feldman, in r²SCAN+rVV10 without spin, by our plane-wave PAW DFT code. That relaxed the cell's atoms again at its volume, to 0.003 eV/Å, and found its force constants by perturbation theory, at 300 eV and Γ. They were interpolated to 4×4×4 wavevectors, with the long-ranged forces of the Born charges. A mode's diffusivity sums its couplings to the others by the heat flux, and we gave that sum's delta function a Gaussian's standard deviation of 0.42 meV, which is four spacings of the lower half of the modes. The modes have Bose–Einstein statistics, and the structure is frozen at every temperature. Anharmonicity, the long free paths of sound waves, any electrons' heat and a film's interfaces are left out.", "known_error": "It usually reads low, and it failed its check on changes. For about 35 chalcogenide glasses and films at room temperature, it gave a median of about 0.75 of the measured value, and 0.6 to 1.15 for eight in ten. Most bulk selenides read about 0.7, as did Ge₂Sb₂Te₅, the best-measured film, while one laboratory's films and two Te-rich glasses mostly read high. It followed the changes among bulk Ge–Ga–Se glasses, but among like tellurides it did worse than assuming none. Other temperatures are unchecked, and many such glasses soften or crystallise below 600 K.", "at_300_k_w_per_m_k": 0.158, "along_x_y_and_z_at_300_k_w_per_m_k": [0.159, 0.172, 0.142], "by_temperature_w_per_m_k": {"100 K": 0.142, "150 K": 0.151, "200 K": 0.155, "250 K": 0.157, "300 K": 0.158, "400 K": 0.159, "500 K": 0.159, "600 K": 0.159}}, "dielectric_response": {"method": "Perturbation theory in r²SCAN+rVV10 by our DFT code, on one shifted k-point, with the ions' part from the harmonic modes at Γ. One soft mode can dominate that part in a cell.", "known_error": "These weren't checked against measurements, and defect levels in a quenched cell's gap can inflate them. In 99 chalcogenide cells the electronic constant was a median 6% above that of a method in VASP, and the static one 9%. In this cell, the program warned that the k-points may be too few for this response.", "electronic_dielectric_constant": 14.7, "static_dielectric_constant": 20.7, "mean_born_charges_e": {"As": -0.28, "Ge": 1.94, "Se": -2.16, "Te": -1.25}}, "run_times": ["r²SCAN+rVV10 relaxation, perturbation theory with a field and Allen–Feldman sums in our DFT code (100 atoms): 907 s on 16 vCPUs (AMD EPYC)."]}